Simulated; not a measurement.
{"formula": "Bi2(SO4)3", "space_group": "P2_1/c", "property": "spin–orbit splittings at the band edges", "method": {"name": "r²SCAN with spin–orbit coupling", "program": "dft", "known_error": "In our tests on 11 semiconductors with no atom heavier than tellurium, r²SCAN's split-off energies were typically 5% under the measured ones (in Carrier and Wei, arXiv:cond-mat/0403409), while its gaps are usually too narrow, and its spin splittings have had only one test against measurement (Sakano et al., arXiv:1205.3005)."}, "notes": ["The bands, and so the gap, were made self-consistent with spin–orbit coupling, with no atom moved.", "The crystal has an inversion, which with time reversal keeps every level twofold, so no band's spins are split.", "Coordinates of k are in the reciprocal axes of the conventional cell.", "The remaining notes are on the crystal's structure and ground state.", "With spin–orbit coupling a gap in r²SCAN is usually too narrow, so it needn't be nearer the real one than the gap without."], "caution": "The crystal's structure or ground state is in some doubt; see the notes after the results.", "structure": {"cell": {"a": 8.814, "b": 9.433, "c": 14.483, "beta": 121.83}, "sites": [["Bi", "4e", 0.155, 0.0406, 0.3829], ["Bi", "4e", 0.3519, 0.0274, 0.1176], ["S", "4e", 0.0527, 0.7596, 0.5083], ["S", "4e", 0.2457, 0.1057, 0.8389], ["S", "4e", 0.4763, 0.6352, 0.8696], ["O", "4e", 0.0229, 0.6201, 0.9352], ["O", "4e", 0.0279, 0.6919, 0.0972], ["O", "4e", 0.0751, 0.1459, 0.0549], ["O", "4e", 0.1032, -0.0023, 0.7914], ["O", "4e", 0.1712, 0.2519, 0.2996], ["O", "4e", 0.2366, 0.7052, 0.5575], ["O", "4e", 0.4016, 0.6406, 0.9394], ["O", "4e", 0.3389, 0.0997, 0.959], ["O", "4e", 0.3771, 0.078, 0.8063], ["O", "4e", 0.3319, 0.095, 0.5663], ["O", "4e", 0.3731, -0.0249, 0.2843], ["O", "4e", 0.4594, 0.7721, 0.8155]], "relaxed_in": "r²SCAN", "starting_structure": "a calculated one from the Materials Project"}, "values": {"r²SCAN_gap_without_the_coupling_eV": 4.71, "r²SCAN_gap_with_the_coupling_eV": 3.62, "valence_top_at": "zone-boundary point k = (0.5, 0, 0)", "conduction_bottom_at": "Γ", "valence_spin_splitting_meV": 0, "valence_spin_splitting_coefficient_α_eV_Å": 0, "conduction_spin_splitting_meV": 0, "conduction_spin_splitting_coefficient_α_eV_Å": 0}, "ground_state": {"method": "r²SCAN", "program": "dft", "energy_above_hull_meV_per_atom": 20, "magnetic_order": "none"}, "notes_on_the_results": {"notes": ["Without the coupling, neither edge is a threefold level that lies clear of the other bands, so no split-off energy is given.", "The remaining notes are on the crystal's structure and ground state.", "The crystal's relaxation moved far from the starting structure.", "The crystal lies 20 meV per atom above another structure of this formula, one from the Materials Project in space group C2/c.", "The ground state's band edges weren't searched for again with spin–orbit coupling, so its gap with that may be too wide.", "Without spin–orbit coupling, a wide gap in r²SCAN of an oxide of Bi is typically within about 10% of the measured edge of absorption."]}, "run_times": {"this_property": ["r²SCAN+SOC single point with band energies (68 atoms, 12 k-points, with a search for the band edges over many further k-points): 3.7 min on 16 vCPUs (Intel Xeon)."]}}